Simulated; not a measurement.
{"formula": "LaHoPdSe3", "space_group": "P2_1/m", "property": "electric field gradients and quadrupole couplings", "method": {"name": "r²SCAN", "program": "our DFT code", "known_error": "In our tests on 74 crystals, 83 quadrupole couplings of various elements lay typically 10% from the measured ones, and within 25% four times in five, though small ones can be far off."}, "notes": ["The gradients are for atoms at rest. Vzz is the tensor's principal value of largest size. A coupling is the size of eQVzz/h, for the isotope's tabulated quadrupole moment Q (Stone, IAEA, INDC(NDS)-0833, 2021). A site's number counts its element's sites in the structure's order.", "Any hyperfine field from the 4f moments of Ho is left out.", "The remaining notes are on the crystal's structure and ground state.", "Ho is calculated as trivalent, with its 4f electrons held in the core, so their moment and levels are left out. Its PAW file is pslibrary's, regenerated with an added f projector that was set by agreement with VASP."], "caution": "The crystal's structure or ground state is in some doubt; see the notes after the results.", "values": {"sites": {"La": {"Vzz_1e21_V_per_m2": 7.05, "asymmetry": 0.64, "Vzz_axis": "at 66° to its shortest bond (to Se)", "isotope": "139La", "quadrupole_coupling_size_MHz": 35.1, "highest_NQR_line_MHz": 7.2}, "Ho": {"Vzz_1e21_V_per_m2": null}, "Pd": {"Vzz_1e21_V_per_m2": null}, "Se1": {"Vzz_1e21_V_per_m2": 10.4, "asymmetry": 0.25}, "Se2": {"Vzz_1e21_V_per_m2": -4.3, "asymmetry": 0.01}, "Se3": {"Vzz_1e21_V_per_m2": 14.4, "asymmetry": 0.47}}}, "structure": {"cell": {"a": 7.745, "b": 4.039, "c": 9.597, "beta": 104.58}, "sites": [["La", "2e", 0.2262, 0.25, 0.2948], ["Ho", "2e", 0.6933, 0.25, 0.1728], ["Pd", "2e", 0.0951, 0.25, 0.5969], ["Se", "2e", 0.06, 0.25, 0.8537], ["Se", "2e", 0.5787, 0.25, 0.8586], ["Se", "2e", 0.7089, 0.25, 0.4659]], "relaxed_in": "r²SCAN", "starting_structure": "a calculated one from the Alexandria database"}, "ground_state": {"method": "r²SCAN", "program": "our DFT code", "energy_above_hull_meV_per_atom": 25, "magnetic_order_without_4f_moments": "none"}, "notes_on_the_results": {"notes": ["In 10²¹ V/m², Vzz comes out as +2.48 (asymmetry 0.13) at Ho. That isn't given as a value, since the 4f electrons are frozen as a round shell, which leaves out their own gradient.", "In 10²¹ V/m², Vzz comes out as +3.26 (asymmetry 0.69) at Pd. That isn't given as a value, since it's what is left of large parts that cancel, on which our codes have disagreed.", "The remaining notes are on the crystal's structure and ground state.", "In r²SCAN, a gap as narrow as this crystal's is often half the real one, or less."]}, "run_times": {"this_property": ["Our DFT code, r²SCAN single point with electric field gradients (12 atoms, 140 k-points): 48 s on 4 vCPUs (Intel Xeon)."]}}